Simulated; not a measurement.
{"formula": "RbNaCa2Cl6", "space_group": "R3", "property": "band gap", "method": {"name": "HSE06, without phonons or spin–orbit coupling, but for the values that name the coupling", "program": "dft"}, "notes": ["HSE06's band edges were sought on its k-mesh, at points where the ground state's bands lie at or near their edges, and where its own levels pointed to a narrower gap. So a place that symmetry doesn't fix is usually taken from those bands, and is only rough.", "Coordinates of k are in the reciprocal axes of the conventional cell."], "structure": {"cell": {"a": 7.259, "c": 18.554}, "sites": [["Rb", "3a", 0, 0, 0], ["Na", "3a", 0, 0, 0.4675], ["Ca", "3a", 0, 0, 0.2625], ["Ca", "3a", 0, 0, 0.7713], ["Cl", "9b", 0.0067, 0.3738, 0.5216], ["Cl", "9b", 0.0144, 0.5785, 0.0249]], "relaxed_in": "r²SCAN+rVV10", "starting_structure": "a calculated one from the Alexandria database"}, "values": {"band_gap_eV": 6.7, "gap_type": "indirect, but nearly direct", "valence_top_at": "near k = (0, 0, 0.38)", "conduction_bottom_at": "Γ", "least_direct_gap_eV": 6.73, "least_direct_gap_at": "Γ", "band_gap_with_spin_orbit_eV": 6.67}, "ground_state": {"method": "r²SCAN+rVV10", "program": "dft", "energy_above_hull_meV_per_atom": 33, "band_gap_eV": 5.96, "magnetic_order": "none"}, "notes_on_the_results": {"notes": ["At their nearest, the two edges' k-points lie 0.13 Å⁻¹ apart.", "The gap with spin–orbit coupling is HSE06's, less the 0.03 eV that the coupling takes from the gap in r²SCAN on this structure."], "on_the_method": {"known_error": "In our tests on 19 halides to which it gave over 6 eV, HSE06 was 2 eV narrower than the measured gap on average."}}, "run_times": {"this_property": ["HSE06 single point with band energies (10 atoms, 25 k-points, bands at 4 k-points): 24 s on 16 vCPUs (Intel Xeon).", "r²SCAN single point, 2 runs (10 atoms): 10 s (50 k-points) and 28 s (5×5×5 k-mesh) on 4 vCPUs (Intel Xeon).", "r²SCAN single point with band energies, 2 runs (10 atoms, 50 k-points): 21 s (bands at 10 k-points) and 23 s (bands at 41 k-points) on 4 vCPUs (Intel Xeon).", "r²SCAN+SOC single point with band energies (10 atoms, 50 k-points, with a search for the band edges over many further k-points): 33 s on 16 vCPUs (Intel Xeon).", "Together these used 21 vCPU-minutes.", "Of these, the runs added for a study of the band edges with spin–orbit coupling (methods run: r²SCAN, r²SCAN+SOC) used 14 vCPU-minutes.", "A calculation may also rest on runs that weren't added for it."]}}